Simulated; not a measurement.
{"molecule": "Ta(O)H2", "what": "The cross section and rate for the ionisation of dihydridooxotantalum by electrons, with its polarisability, in the gas", "formula": "H2OTa", "about": "Each species is calculated as one molecule in vacuum, in its lowest form found. Molecules are chosen to fill series, and some have never been made.", "series": ["The ions of M(O)H2, in the gas", "The ions of Ta(O)X2, in the gas", "The ions of Ta(O)Hₙ, in the gas"], "method": {"structure": "The lowest form found of the neutral, a doublet, from starts that the learned potential OrbMol-v2 proposed. It was relaxed in ωB97X-D3(BJ), in PySCF.", "cross_section": "The binary-encounter-Bethe (BEB) model of Kim and Rudd (Phys. Rev. A 50, 3954), a formula with no fitted constant, on the binding and kinetic energies of Hartree–Fock orbitals from PySCF 2.15.1. Those are in def2-TZVP. The level with the largest share (99%) of the orbital that ωB97X-D3(BJ)'s ion lacks is moved to ωB97M-V's vertical ionisation energy, as is any that lies above that, and the others keep Hartree–Fock's energies, which are often too deep. The rates depend strongly on those levels, so they're rougher than the peak. It's the total over all the ions that a collision gives, but leaves out excitation followed by autoionisation. Orbitals of like energies are listed together. Atoms beyond Ne have that basis uncontracted, and SBKJC core potentials, after Huo and Kim (Chem. Phys. Lett. 319, 576). Ionisation from those cores is left out.", "on_G₀W₀'s_levels": "The same sum, on ωB97X-D3(BJ)'s orbitals in that basis, with their binding energies from PySCF's G₀W₀ (density-fitted, by analytic continuation), and with no level moved. Each estimates a band of the photoelectron spectrum, without spin–orbit coupling, though beyond about 20 eV a real band often breaks up into satellites. Levels that DFT puts deeper than 40 eV only keep DFT's energies, and are marked so. A level's make-up is Löwdin's, in the free atoms' orbitals. Each spin has levels of its own, which only roughly stand for the ion's multiplets.", "dipole_and_polarisability": "ωB97M-V without its VV10 term, in PySCF, with all electrons in x2c-TZVPPall and diffuse functions. The polarisability is the electronic part alone, from the dipole in small static fields."}, "checks_against_measurements": ["On 1 measured peak cross section of a transition metal's compound, BEB on Hartree–Fock's levels is off by 0.30 Å² (2.0%), but that is too few to judge. BEB on G₀W₀'s levels is off by 9.7%.", "The rates, and the cross sections away from the peak, aren't checked.", "On 23 measured first photoelectron bands of transition metals' compounds (mostly closed shells), G₀W₀ is off by a mean of 0.25 eV (2.6%) and at most 0.7 eV, which passes the limit of 5% that was set beforehand. Their deeper levels aren't checked.", "On 16 measured polarisabilities (of hydrides, halides, three metallocenes and OsO4), ωB97M-V is off by a mean of 0.31 Å³ (3.6%), which passes the limit of 6% that was set beforehand, as do its trends. It had no case like this one, so this counts as unchecked."], "vertical_ionisation_energy_eV": {"ωB97M-V": 8.52, "PBE0-D3(BJ)": 8.55, "r²SCAN-D4": 8.61, "B2GP-PLYP-D3(BJ)": 8.4, "CCSD(T)": 8.39}, "Hartree–Fock_orbitals_[binding_eV,kinetic_eV,electrons]": [[9.7, 31.4, 1, "moved to the ionisation energy"], [12.0, 22.9, 2], [13.0, 36.5, 1], [13.2, 18.7, 1], [13.6, 34.1, 1], [13.6, 44.6, 1], [13.9, 52.0, 2], [14.3, 64.3, 2], [32.7, 81.9, 2], [49.5, 47.1, 2], [51.3, 46.1, 4], [89.3, 35.8, 2], [559.2, 794.6, 2]], "BEB_cross_section_Å²": {"10 eV": 0.147, "12 eV": 0.344, "15 eV": 1.19, "20 eV": 2.92, "30 eV": 5.01, "50 eV": 6.5, "70 eV": 6.83, "100 eV": 6.66, "200 eV": 5.36, "500 eV": 3.2, "1000 eV": 1.96}, "its_peak": {"eV": 74, "Å²": 6.84}, "BEB_rate_coefficient_for_Maxwellian_electrons_m³_per_s": {"kT = 2 eV": {"value": 2.3e-16, "with_the_methods'_highest_and_lowest_ionisation_energies": [2.2e-16, 2.5e-16]}, "kT = 3 eV": {"value": 1.7e-15, "with_the_methods'_highest_and_lowest_ionisation_energies": [1.7e-15, 1.8e-15]}, "kT = 5 eV": {"value": 1e-14, "with_the_methods'_highest_and_lowest_ionisation_energies": [1e-14, 1.1e-14]}, "kT = 10 eV": {"value": 5.1e-14, "with_the_methods'_highest_and_lowest_ionisation_energies": [5.1e-14, 5.2e-14]}}, "on_G₀W₀'s_levels": {"G₀W₀_levels_[binding_eV,kinetic_eV,electrons,make-up]": [[8.4, 31.4, 1, "71% Ta 5d, 22% Ta 6s"], [11.2, 23.9, 2, "65% H 1s"], [12.3, 23.9, 1, "49% H 1s, 20% Ta 6s"], [12.4, 27.6, 1, "43% H 1s, 24% O 2p"], [12.7, 50.0, 4, "64% O 2p, 25% Ta 5d"], [12.8, 61.8, 2, "69% O 2p"], [27.7, 83.6, 2, "80% O 2s"], [45.5, 46.6, 4, "99% Ta 5p", "DFT's"], [46.3, 45.8, 2, "93% Ta 5p", "DFT's"], [80.0, 36.4, 2, "97% Ta 5s", "DFT's"], [523.0, 793.9, 2, "100% O 1s", "DFT's"]], "BEB_cross_section_Å²": {"10 eV": 0.164, "12 eV": 0.459, "15 eV": 1.67, "20 eV": 3.57, "30 eV": 5.78, "50 eV": 7.34, "70 eV": 7.66, "100 eV": 7.43, "200 eV": 5.94, "500 eV": 3.53, "1000 eV": 2.15}, "its_peak": {"eV": 72, "Å²": 7.66}, "BEB_rate_coefficient_for_Maxwellian_electrons_m³_per_s": {"kT = 2 eV": 3e-16, "kT = 3 eV": 2.2e-15, "kT = 5 eV": 1.3e-14, "kT = 10 eV": 6e-14}, "agreement": "Its first level, at 8.41 eV, is 1% below ωB97M-V's vertical ionisation energy without its spin–orbit shift. Its peak is 12% above that on Hartree–Fock's levels, and its rate at kT = 3 eV is 29% above theirs."}, "in_ωB97M-V": {"dipole_moment_D": 3.54, "mean_polarisability_Å³": 7.79}, "atoms_in_ωB97X-D3(BJ)_Å": "Ta 0.000 0.000 0.000; O 0.545 -1.545 -0.433; H -1.396 0.371 -1.062; H 1.429 1.082 -0.037", "run_times": ["ωB97X-D3(BJ) relaxations of a neutral species, with its vibrations, and its single points in four functionals and with spin–orbit coupling, and its ions at that structure, its Hartree–Fock orbitals and its dipole in small fields, in PySCF (4 atoms): 239 s on 4 vCPUs (AMD EPYC).", "ωB97X-D3(BJ) single points of a neutral and its cation, with the neutral's Hartree–Fock orbitals and G0W0 levels, in PySCF (4 atoms): 17 s on 4 vCPUs (Intel Xeon)."]}